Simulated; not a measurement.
{"formula": "Fe(SeO4)Cl", "space_group": "P4/nmm", "property": "magnetic ground state among collinear orders", "method": {"name": "r²SCAN+U (U = 2.5 eV on Fe)", "program": "dft", "known_error": "On oxides and halides with a U in our tests, it told rightly whether a magnet has a net moment or is an antiferromagnet in 158 of 184, missed measured ordered moments by 0.3 μB on average, and gave an order to 10 of 11 that really have none. Its competing phases and elements may have used any of our builds. Put on one zero, their energies agreed within 0.13 meV per atom in nine of ten, but about one magnetic run in fifty ended in another state."}, "notes": ["The moments are spins alone, and a site's is that within a sphere whose radius is about 0.4 of its atom's shortest bond.", "In our tests on oxides, the gap in r²SCAN with a U missed measured ones by 0.5 eV on average, and was about as often too wide as too narrow."], "caution": "Some of these results are doubtful; see the notes after them.", "values": {"magnetic_order": "antiferromagnetic", "kind_of_order_is_decided_in_this_method": true, "net_moment_μB_per_formula_unit": 0.0, "site_moments_μB": {"Fe": [3.96, -3.96], "Cl": [0.06, -0.06], "O": [0.06, -0.06]}, "list_of_orders": [{"order": "the ground state's order (spins opposed in all of the Fe–Fe pairs at 4.83 Å, half at 4.93 Å and all at 6.57 Å)", "energy_meV_per_magnetic_atom": -116}, {"order": "spins opposed in all of the Fe–Fe pairs at 4.83 Å, half at 4.93 Å and half at 6.57 Å", "energy_meV_per_magnetic_atom": -104}, {"order": "spins opposed in all of the Fe–Fe pairs at 4.83 Å, all at 4.93 Å and none at 6.57 Å", "energy_meV_per_magnetic_atom": -92}, {"order": "spins opposed in all of the Fe–Fe pairs at 4.83 Å, none at 4.93 Å and none at 6.57 Å", "energy_meV_per_magnetic_atom": -92}, {"order": "parallel spins", "energy_meV_per_magnetic_atom": 0}]}, "structure": {"origin_choice": 2, "cell": {"a": 6.566, "c": 4.826}, "sites": [["Fe", "2c", 0.25, 0.25, 0.1727], ["Se", "2a", 0.75, 0.25, 0], ["Cl", "2c", 0.25, 0.25, 0.6893], ["O", "8i", 0.25, 0.5518, 0.2076]], "relaxed_in": "r²SCAN+U (U = 2.5 eV on Fe)", "starting_structure": "a calculated one from the Open Quantum Materials Database"}, "ground_state": {"method": "r²SCAN+U", "program": "dft", "energy_above_hull_meV_per_atom": 20}, "notes_on_the_results": {"notes": ["By their coarse meshes of k-points, the list's energies can be several meV off.", "Spins are opposed in all of the Fe–Fe pairs at 4.83 Å and in half at 4.93 Å. The spins form (111) layers 1.2 to 2.2 Å apart, two up and two down. The pairs that Cl bridges at over 140° are Fe–Cl–Fe at 4.83 Å (180°), all opposed.", "This is the lowest state found from 16 collinear starts. The list's distances and energies, per Fe, are from rougher runs with fewer k-points, on one structure close to the final one. With the two compared states relaxed and with the full k-points, this state lies 96 meV per Fe below parallel spins. The list leaves out further states, from −28 up."]}}